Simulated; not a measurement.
{"formula": "CaS", "space_group": "Fm-3m", "property": "point defect", "of": {"defect": "Cl on S's site"}, "method": {"name": "r²SCAN supercell at one k-point, searched from several starting structures in PBEsol, corrected for its size, and set against HSE06's band edges", "program": "VASP 6.6.1, with our DFT code for the band edges and the permittivity, and pydefect 0.10.1 for the correction", "known_error": "Twenty donors' levels were 0.15 eV from measured ones on average, but the seven deeper than 0.1 eV were 0.4 off and the worst 1.4; formation energies were 0.5 eV off for Schottky and Frenkel pairs, nearly all in halides, and a like calculation of neutral oxygen vacancies was 0.8 eV off."}, "notes": ["Charges from +1 to −1 were calculated, in a supercell of 54 atoms whose images lie 12.1 Å apart. There, at one mean-value k-point, away from Γ, VASP relaxed nine defect structures with PBEsol, and then, with r²SCAN, the best at each charge that the defect held. A relaxation stops, often at its first step in the second functional, once it is predicted to gain under 4 meV more in the first or 8 meV in the second, and that gain is counted. One that runs out of steps may have up to 50 meV left. The size correction (after Kumagai and Oba) uses a static permittivity of 10.8.", "The remaining notes are on the crystal's structure and ground state.", "The gap in r²SCAN is typically 20 to 30% too narrow, by our tests."], "caution": "Some of these results are doubtful; see the notes after them.", "values": {"host_band_gap_eV": 3.42, "stable_charges": [1, 0], "transition_levels": [{"charges": "+1/0", "above_valence_band_eV": 3.37, "below_conduction_band_eV": 0.05, "kind": "shallow donor"}], "formation_energy_with_fermi_level_at_valence_band_top_eV": {"+1": -3.13, "0": 0.24}, "formation_energy_with_fermi_level_in_mid_gap_eV": -1.42, "growth_for_these_energies": {"favours_the_defect": "most", "chemical_potentials_from_elements_at_0_K_eV": {"Cl": -4.11, "S": -4.92}, "in_equilibrium_with": ["elemental Ca", "solid CaCl₂ from the Materials Project"]}}, "structure": {"cell": {"a": 5.696}, "sites": [["Ca", "4a", 0, 0, 0], ["S", "4b", 0.5, 0.5, 0.5]], "relaxed_in": "r²SCAN", "starting_structure": "a measured one from the Crystallography Open Database"}, "ground_state": {"method": "r²SCAN", "program": "our DFT code", "energy_above_hull_meV_per_atom": 0, "magnetic_order": "none"}, "notes_on_the_results": {"notes": ["Aligned by the mean electrostatic potential, HSE06's valence-band top lies 0.39 eV below r²SCAN's, and its conduction-band bottom 0.22 eV above r²SCAN's, whose gap is 2.81 eV with the supercell's settings. Unless it is said below, a deep level stays put while those edges move, so its depth changes by that edge's shift.", "The level (+1/0) is shallow: no deeper state of its electron was found by a search that began in PBEsol, and a hydrogen-like model with a calculated band mass of 0.42 free-electron masses binds it by roughly 0.05 eV.", "At a charge of +1, it has 6 Ca at 2.96 Å, where S had 6 Ca at 2.85 Å.", "At a charge of −1 the extra electrons spread widely from each of the search's usual starting structures that settled in PBEsol, whose conduction band lies too low. So three distorted starting structures were relaxed again at a k-point where that band lies 0.29 eV higher. None gave a settled structure with those electrons localised in the gap. A DX centre isn't ruled out.", "Cl₂ is taken as no richer than at 1000 K and 1 bar, and all else is at 0 K. With the Fermi level less than 3.13 eV above the valence-band top its energy is below zero, so it would form until it had pushed the Fermi level back.", "Only the nearest neighbours are listed, so longer bonds may be left out. HSE06 often makes so wide a gap too narrow, by a few tenths of an eV or, in the widest, by over 2 eV, so levels may lie further from one edge or both than is given, and one just inside the true gap may be missed. The edges' error also passes into the formation energies of charged states, and of those with a shallow or localised carrier."]}, "run_times": {"this_property": ["Our DFT code, r²SCAN single point (2 atoms, 6×6×6 k-mesh): 4 s on 4 vCPUs (AMD EPYC).", "Our DFT code, HSE06 single point (2 atoms, 6×6×6 k-mesh): 4 s on 16 vCPUs (AMD EPYC).", "Our DFT code, r²SCAN single point with band energies (2 atoms, 7×7×7 k-mesh, bands at 4 k-points): 4 s on 4 vCPUs (AMD EPYC).", "Our DFT code, r²SCAN DFPT Γ-point phonons, permittivity and Born charges with their ground state (2 atoms, 6×6×6 k-mesh, further k-points of its own for the field's response): 8 s on 4 vCPUs (AMD EPYC).", "pydefect, finite-size charge corrections, 8 runs: 2 s each on 4 vCPUs, summing to 16 s.", "Its runs, timed or not, include those on the perfect crystal, and any on an element, but not those behind its hull of competing phases."]}}